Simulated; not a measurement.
{"formula": "CaPbF6", "space_group": "Fm-3m", "property": "elastic stiffness", "method": {"name": "r²SCAN, from the stresses under strains of about 1% with the atoms relaxed, at 0 K", "program": "dft", "known_error": "In our tests of r²SCAN on semiconductors and insulators without moments, the bulk modulus was typically 6% from the measured one (167 crystals), and the shear modulus 4%, mostly too high (57)."}, "notes": ["The constants are the independent ones, in Voigt's notation.", "The first three moduli are a polycrystal's, as Hill's means of Reuss's and Voigt's bounds, and they give the sound speeds and the Debye temperature. The hydrostatic bulk modulus is a single crystal's, in the limit of zero pressure. The minimum conductivity is Cahill's estimate of what vibrations alone would carry in the same solid fully disordered, at high temperature, and isn't the crystal's.", "An elastically stable crystal can still have unstable vibrations.", "The values leave out spin–orbit coupling.", "The remaining notes are on the crystal's structure and ground state.", "The gap of a halide in r²SCAN is typically 25 to 35% too narrow, by our tests."], "caution": "Some of these results are doubtful; see the notes after them.", "values": {"bulk_modulus_GPa": 56.9, "shear_modulus_GPa": 22.4, "young_modulus_GPa": 59.4, "poisson_ratio": 0.33, "elastically_stable": true, "elastic_constants_GPa": {"C11": 151, "C12": 9.6, "C44": 7.6}, "density_g_per_cm3": 3.74, "hydrostatic_bulk_modulus_GPa": 56.9, "bulk_modulus_bounds_GPa": [56.9, 56.9], "shear_modulus_bounds_GPa": [11.9, 32.9], "universal_anisotropy_index": 8.9, "bulk_over_shear_modulus": 2.54, "young_moduli_along_x_y_z_GPa": [150, 150, 150], "linear_compressibilities_along_x_y_z_per_TPa": [5.86, 5.86, 5.86], "longitudinal_sound_speed_km_per_s": 4.82, "transverse_sound_speed_km_per_s": 2.45, "mean_sound_speed_km_per_s": 2.74, "debye_temperature_K": 301, "minimum_lattice_thermal_conductivity_W_per_m_K": 0.73}, "structure": {"cell": {"a": 8.622}, "sites": [["Ca", "4a", 0, 0, 0], ["Pb", "4b", 0.5, 0.5, 0.5], ["F", "24e", 0.2603, 0, 0]], "relaxed_in": "r²SCAN", "starting_structure": "a calculated one from the Materials Project"}, "ground_state": {"method": "r²SCAN", "program": "dft", "energy_above_hull_meV_per_atom": 8, "magnetic_order": "none"}, "notes_on_the_results": {"notes": ["The crystal is so anisotropic that its polycrystal's shear modulus, and what follows from that, is only a rough guide."]}, "run_times": {"this_property": ["r²SCAN relaxation in a fixed cell for the elastic constants, 2 runs (8 atoms, 5×5×5 k-mesh, 3 steps): 14 s each on 4 vCPUs (AMD EPYC)."]}}